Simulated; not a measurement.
{"formula": "Cu3AlSe4", "space_group": "I-42m", "property": "optical response and colour of a metal", "method": {"name": "r²SCAN", "program": "dft", "known_error": "In our tests on 21 metals, its reflectance near 633 nm missed the measured one by 4 percentage points in the median, but by 19 to 28 in copper, TiN and AuAl₂, and in an earlier test by 38 in VN."}, "notes": ["The spectrum is that of independent particles, without local fields or spin–orbit coupling. The free electrons' damping isn't calculated, but taken as 0.1 eV. The transitions between bands are smeared by 0.1 eV, and their lifetimes, which would smooth peaks and dips, are left out.", "A reflectance is a flat surface's at normal incidence, and the colour is that of its mirror reflection in daylight. They and ε are means over polarisations. The film is free-standing and has that mean ε, and the sunlight is AM1.5G. The sphere is far smaller than the wavelength, and a value for a range is a mean over photon energy. The dip is the lowest clear local minimum from 390 to 750 nm, and its place is only rough.", "r²SCAN puts the filled d bands of Cu too high, so any transitions from them begin too low, in a true metal by some tenths of an eV.", "The lowest plasmon is taken as the first energy at which ε₁ rises through zero with an ε₂ under 2, or under 5 if that zero is sharp. The strongest peak of energy loss can lie far higher."], "structure": {"cell": {"a": 5.489, "c": 11.127}, "sites": [["Cu", "2a", 0, 0, 0], ["Cu", "4d", 0, 0.5, 0.25], ["Al", "2b", 0, 0, 0.5], ["Se", "8i", 0.2482, 0.2482, 0.1256]], "relaxed_in": "r²SCAN", "starting_structure": "a calculated one from the Alexandria database"}, "values": {"unscreened_plasma_energy_of_free_electrons_eV": 3.34, "polarisation_of_plasmon_and_onset": "none, as they are those of the mean ε", "lowest_plasmon_eV": 1.91, "interband_onset_eV": null, "width_of_clear_window_above_plasmon_eV": 0.33, "reflectance_percent": {"450 nm": 9, "550 nm": 6, "633 nm": 9, "650 nm": 20}, "permittivity_at_633_nm": {"ε1": 0.38, "ε2": 0.72}, "dip_in_reflectance": {"wavelength_nm": 600, "reflectance_percent": 3}, "interband_ε2": {"0.5 eV": 41, "0.75 eV": 18, "1 eV": 6.5, "1.25 eV": 3.1, "1.5 eV": 1.2, "2 eV": 0.59, "3 eV": 0.02, "5 eV": 9.5}, "colour_CIELAB": {"L*": 30, "a*": 7, "b*": -9, "C*": 12}, "sunlight_absorbed_by_an_opaque_piece_percent": 52, "daylight_through_a_10_nm_film_percent": 89, "width_of_hyperbolic_range_eV": 0.0, "absorption_of_a_small_sphere_in_water_um2_per_um3": {"400 to 700 nm": 6.9, "700 to 1350 nm": 36}, "mean_interband_ε2_from_800_to_2500_nm": 12}, "ground_state": {"method": "r²SCAN", "program": "dft", "energy_above_hull_meV_per_atom": 3, "magnetic_order": "none"}, "notes_on_the_results": {"notes": ["The free electrons' plasma energy is 3.34 eV (3.4 across c and 3.3 along c). With the transitions between bands, the lowest plasmon lies at 1.91 eV, where the mean ε₁ rises through zero and ε₂, with the free electrons' part, is 0.74. By axis, the lowest plasmons are: 1.93 eV across c and 1.87 eV along c.", "Up to 8 eV, the mean ε₂ of the transitions between bands has local peaks of 1.2 at 2.4 eV and 10 at 5.2 eV. It is already over 1 at 0.3 eV, the lowest energy that is looked at, so no onset is given. But it falls under 1 higher up. Counting only energies below 5 eV, it stays there longest from 2.48 eV, and that stretch ends at 3.39 eV. It stays under 1 from the plasmon up to 2.25 eV, which is a clear window of 0.33 eV.", "At 633 nm, depending on the polarisation, it reflects 11% across c and 4% along c, a contrast of 7 points.", "Between 0.5 and 5 eV, a small sphere of it in water absorbs with its most prominent peak at 1.59 eV, where its cross-section for each volume is 118 μm² per μm³ and ε is −3.6 + 1.4i for the polarisation that absorbs most. The sphere's plasmon needs ε₁ near −3.5 and a small ε₂.", "From 5.44 eV to 5.70 eV, ε₁ is negative for one polarisation and positive for another, and that is the widest of several such stretches. But to count as hyperbolic it has to be larger in size than ε₂ in both, and no such range is 0.05 eV wide. Within that stretch it comes nearest at 5.60 eV, where ε is 2.0 + 8.0i across c and −0.47 + 7.3i along c."]}, "run_times": {"this_property": ["r²SCAN single point with independent-particle optics (8 atoms, 392 k-points, 196-point k-mesh for the optics, 112 bands, k·p interpolation between the k-points): 58 s on 4 vCPUs (AMD EPYC)."]}}